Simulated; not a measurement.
{"formula": "AmI3O9", "space_group": "P2_1/c", "property": "band gap", "method": {"name": "HSE06, without phonons or spin–orbit coupling", "program": "our DFT code", "known_error": "We have no test on such magnets, and in our tests on four magnetic dioxides of actinides HSE06 missed the measured gap by 0.3 eV on average."}, "notes": ["The least direct gap is taken within one spin.", "With americium this gap may depend on the code: in our one test, of its diiodide, VASP's was 0.4 eV narrower than our DFT code's.", "Spin–orbit coupling, which is left out, splits a partly filled f shell, and may change this gap markedly.", "Coordinates of k are in the reciprocal axes of the conventional cell.", "The remaining notes are on the crystal's structure and ground state.", "Nearly all the compounds of Am from which the hull is built are copies of like elements' compounds, so a missing competing phase is likelier than usual.", "A partly filled 5f shell has several states in r²SCAN, and a calculation can end in one that is up to 0.1 eV per atom above the lowest, with another gap and another ranking of the magnetic orders. In our tests against measurement, r²SCAN bound trivalent americium too weakly, by about 0.8 eV for each Am atom, and tetravalent by 0.4. So it can make americium divalent where it really isn't.", "The ground state's moments on americium are the spins alone, without the orbital moments that spin–orbit coupling brings. In trivalent americium, the usual kind, the orbital moment cancels the spin, so americium may really have no moment.", "r²SCAN puts the filled 5f levels of americium too high and the empty ones too low, so the real gap may be much wider than r²SCAN's, as it was by 1.5 to 2 eV in our tests of three dioxides.", "r²SCAN can choose the wrong magnetic order, or give one to a crystal that really has none."], "caution": "The crystal's structure or ground state is in some doubt; see the notes after the results.", "values": {"band_gap_eV": 3.35, "gap_type": "indirect, but nearly direct", "valence_top_at": "Γ", "conduction_bottom_at": "zone-boundary point k = (0.5, 0, 0)", "least_direct_gap_eV": 3.36, "least_direct_gap_at": "zone-boundary point k = (0.5, 0, 0)", "band_gap_with_spin_orbit_eV": null}, "structure": {"cell": {"a": 8.821, "b": 5.922, "c": 16.823, "beta": 114.52}, "sites": [["Am", "4e", 0.1369, 0.2347, 0.0973], ["I", "4e", 0.069, 0.1841, 0.3495], ["I", "4e", 0.3587, 0.6396, 0.5217], ["I", "4e", 0.4162, 0.5961, 0.7999], ["O", "4e", 0.0641, 0.0545, 0.7051], ["O", "4e", 0.0968, 0.6102, 0.67], ["O", "4e", 0.0906, 0.0809, 0.4565], ["O", "4e", 0.1326, 0.5886, 0.4892], ["O", "4e", 0.3318, 0.5952, 0.8817], ["O", "4e", 0.3449, 0.1818, 0.2553], ["O", "4e", 0.3621, 0.0909, 0.948], ["O", "4e", 0.3687, 0.4931, 0.1323], ["O", "4e", 0.4019, 0.0255, 0.1197]], "relaxed_in": "r²SCAN", "starting_structure": "a measured one from the Crystallography Open Database"}, "ground_state": {"method": "r²SCAN", "program": "our DFT code", "energy_above_hull_meV_per_atom": 0, "band_gap_eV": 0.64, "band_gap_with_spin_orbit_eV": 0.53, "magnetic_order": "ferromagnetic", "kind_of_order_is_decided_in_this_method": false}, "notes_on_the_results": {"notes": ["Both edges belong to the majority spin.", "HSE06 with spin–orbit coupling isn't set up here for magnets. The change that the coupling makes in r²SCAN would leave a gap of 3.24 eV, but what it does to this partly filled shell there needn't hold in HSE06.", "The remaining notes are on the crystal's structure and ground state.", "Another structure of this formula is level with the crystal within the error of a rough estimate, and it wasn't calculated. The estimate rests on a structure that a learned potential relaxed, and DFT didn't.", "The magnetic order is undecided, since the lowest states are too close to rank with confidence.", "The gap depends on the order: in r²SCAN and on the same k-points, another state, with opposed spins and no net moment, has a gap that is 0.06 eV wider.", "The ground state's band edges weren't searched for again with spin–orbit coupling, so its gap with that may be too wide."]}, "run_times": {"this_property": ["Our DFT code, HSE06 single point with band energies, 2 runs (52 atoms, 8 k-points, bands at 5 k-points, spin-polarised): 20 to 21 min each on 32 vCPUs (Intel Xeon).", "Our DFT code, PBEsol+U single point, 2 runs (52 atoms, 4 k-points, spin-polarised): 1.7 to 3.0 min each on 4 vCPUs (Intel Xeon).", "Our DFT code, PBEsol+U search for the lowest filling of the orbitals (52 atoms, 4 k-points, spin-polarised, light settings): 2.3 min on 16 vCPUs (AMD EPYC).", "Together these used 23 vCPU-hours."]}}